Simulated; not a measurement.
{"formula": "Fe2Ge3O8", "space_group": "C2/m", "property": "effective masses", "method": {"name": "r²SCAN+U without spin–orbit coupling or phonons, as the bare bands' conductivity masses, averaged over each edge's carriers at 300 K", "program": "The DFT code and BoltzTraP2 26.3.1"}, "notes": ["A carrier's mass is the harmonic mean over directions.", "The distance to the next band is the least at one k-point, among the states within 0.1 eV of the edge.", "The moments are held in their order, which a real crystal may have lost at 300 K. Another order, even of nearly the same energy, can halve or double a heavy mass.", "Values are capped at 50 mₑ. A heavier mass is only rough, and the interpolation's noise can make it far too light.", "These masses can depend strongly on the U, and with the same U two codes differed by a quarter in one of our tests. Real carriers in such a crystal may hop as small polarons, which are left out.", "The remaining notes are on the crystal's structure and ground state.", "In our tests on oxides, the gap in r²SCAN with a U missed measured ones by 0.5 eV on average, and was about as often too wide as too narrow.", "r²SCAN+U can choose the wrong magnetic order, or give one to a crystal that really has none."], "caution": "Some of these results are doubtful; see the notes after them.", "values": {"electron_mass_mₑ": 0.35, "electron_masses_by_direction_mₑ": {"along b": 0.33, "at 6° from c": 0.34, "at 6° from the normal to the bc plane": 0.41}, "electron_density_of_states_mass_mₑ": 0.35, "effective_density_of_conduction_states_at_300_K_per_cm3": 5.2e+18, "distance_to_the_next_conduction_band_of_its_spin_eV": 1.37, "hole_mass_mₑ": 14, "hole_masses_by_direction_mₑ": {"along b": 4.8, "at 15° from the normal to the bc plane": "over 50", "at 15° from c": "over 50"}, "hole_density_of_states_mass_mₑ": 20, "effective_density_of_valence_states_at_300_K_per_cm3": 2.2e+21, "distance_to_the_next_valence_band_of_its_spin_eV": 0.0}, "structure": {"cell": {"a": 10.103, "b": 5.729, "c": 4.903, "beta": 103.5}, "sites": [["Fe", "4i", 0.2861, 0, 0.8776], ["Ge", "2a", 0, 0, 0], ["Ge", "4h", 0, 0.2583, 0.5], ["O", "4i", 0.099, 0, 0.3753], ["O", "4i", 0.3962, 0, 0.593], ["O", "8j", 0.1102, 0.2247, 0.8705]], "relaxed_in": "r²SCAN+U (U = 2.5 eV on Fe)", "starting_structure": "a calculated one from the Alexandria database"}, "ground_state": {"method": "r²SCAN+U", "program": "dft", "energy_above_hull_meV_per_atom": 36, "magnetic_order": "antiferromagnetic"}, "notes_on_the_results": {"notes": ["Holes: 4.82 mₑ along b, 210 at 15° from the normal to the bc plane and 730 at 15° from c, with a harmonic mean of 14.0. Their density-of-states mass, with all bands and valleys, is 19.8 mₑ. At the edge's own wavevector, the next band of its spin lies 0.05 eV lower. Among the states within 0.1 eV of the edge, that vertical distance falls to zero.", "The magnetic cell is twice as large as the crystal's primitive cell. That folds the bands, so the next band can be the same one, brought from another wavevector."], "on_the_method": {"known_error": "We have no test on magnets or on bands as narrow as its holes', whose masses depend strongly on the functional and the U, and whose real carriers often hop as small polarons."}}, "run_times": {"this_property": ["r²SCAN+U single point with band energies, 6 runs (26 atoms, 160 k-points, spin-polarised): from 30 s (bands at 60 k-points) to 81 s (bands at 320 k-points) on 16 vCPUs (AMD EPYC), summing to 5.2 min.", "BoltzTraP2, band interpolation and Boltzmann transport (26 atoms, 6 bands, 390 irreducible k-points): 28 s on 4 vCPUs (AMD EPYC).", "Together these used 86 vCPU-minutes."]}}